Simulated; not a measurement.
{"formula": "La2NiPdZn4", "space_group": "Amm2", "property": "optical response and colour of a metal", "method": {"name": "r²SCAN", "program": "dft", "known_error": "In our tests on 21 metals, its reflectance near 633 nm missed the measured one by 4 percentage points in the median, but by 19 to 28 in copper, TiN and AuAl₂, and in an earlier test by 38 in VN."}, "notes": ["The spectrum is that of independent particles, without local fields or spin–orbit coupling. The free electrons' damping isn't calculated, but taken as 0.1 eV. The transitions between bands are smeared by 0.1 eV, and their lifetimes, which would smooth peaks and dips, are left out.", "A reflectance is a flat surface's at normal incidence, and the colour is that of its mirror reflection in daylight. They and ε are means over polarisations. The film is free-standing and has that mean ε, and the sunlight is AM1.5G. The sphere is far smaller than the wavelength, and a value for a range is a mean over photon energy. The dip is the lowest clear local minimum from 390 to 750 nm, and its place is only rough.", "r²SCAN misplaces the f levels of La, so the transitions from or to them are unreliable.", "The lowest plasmon is taken as the first energy at which ε₁ rises through zero with an ε₂ under 2, or under 5 if that zero is sharp. The strongest peak of energy loss can lie far higher. Over 8 eV ε₁ often grazes zero, so the plasmon can be many eV wide, and another zero could have counted. Its energy hasn't been tested against measurement."], "structure": {"cell": {"a": 7.471, "b": 4.175, "c": 9.885}, "sites": [["La", "2a", 0, 0, 0], ["La", "2b", 0.5, 0, 0.1182], ["Ni", "2a", 0, 0, 0.2688], ["Pd", "2b", 0.5, 0, 0.84], ["Zn", "4c", 0.1849, 0, 0.7142], ["Zn", "4c", 0.2934, 0, 0.3973]], "relaxed_in": "r²SCAN", "starting_structure": "a calculated one from the Open Quantum Materials Database"}, "values": {"unscreened_plasma_energy_of_free_electrons_eV": 3.96, "least_unscreened_plasma_energy_over_polarisations_eV": 3.08, "polarisation_of_plasmon_and_onset": "along b", "lowest_plasmon_eV": 12.19, "interband_onset_eV": null, "reflectance_percent": {"450 nm": 58, "550 nm": 58, "633 nm": 55, "650 nm": 54}, "permittivity_at_633_nm": {"ε1": 2.6, "ε2": 24}, "dip_in_reflectance": {"wavelength_nm": 700, "reflectance_percent": 52}, "interband_ε2": {"0.5 eV": 52, "0.75 eV": 36, "1 eV": 28, "1.25 eV": 27, "1.5 eV": 23, "2 eV": 25, "3 eV": 12, "5 eV": 5.8}, "colour_CIELAB": {"L*": 81, "a*": -3, "b*": 0, "C*": 3}, "sunlight_absorbed_by_an_opaque_piece_percent": 41, "daylight_through_a_10_nm_film_percent": 19, "width_of_hyperbolic_range_eV": 0.0, "absorption_of_a_small_sphere_in_water_um2_per_um3": {"400 to 700 nm": 15, "700 to 1350 nm": 6.0}, "mean_interband_ε2_from_800_to_2500_nm": 32}, "ground_state": {"method": "r²SCAN", "program": "dft", "energy_above_hull_meV_per_atom": 6, "magnetic_order": "none"}, "notes_on_the_results": {"notes": ["The free electrons' plasma energy is 3.96 eV (3.8 along a, 4.8 along b and 3.1 along c). The plasmon is given for light polarised along b, where the crystal conducts best. With the transitions between bands, the lowest plasmon lies at 12.19 eV, where that polarisation's ε₁ rises through zero and ε₂, with the free electrons' part, is 0.86.", "For light polarised along b, the ε₂ of the transitions between bands is already over 1 at 0.3 eV, the lowest energy that is looked at, so no onset is given. A clear window, in which it stays under 1 just above the plasmon, is looked for only where the plasmon lies under 5 eV.", "At 633 nm, by axis, ε is 5.0 + 17i along a, −3.1 + 21i along b and 5.9 + 35i along c. Depending on the polarisation, it reflects 47% along a, 57% along b and 60% along c, a contrast of 13 points.", "The absorption of a small sphere of it in water has no strong, clear peak between 0.5 and 5 eV, but rises to 85 μm² per μm³ by 5 eV. The sphere's plasmon needs ε₁ near −3.5 and a small ε₂.", "From 0.81 eV to 2.37 eV, ε₁ is negative for one polarisation and positive for another, and that is the widest of several such stretches. But to count as hyperbolic it has to be larger in size than ε₂ in both, and no such range is 0.05 eV wide. Within that stretch it comes nearest at 1.69 eV, where ε is 3.9 + 13i along a, −5.9 + 20i along b and 6.3 + 27i along c."]}, "run_times": {"this_property": ["r²SCAN single point with independent-particle optics (8 atoms, 432 k-points, 216-point k-mesh for the optics, 133 bands, k·p interpolation between the k-points): 2.8 min on 4 vCPUs (AMD EPYC)."]}}